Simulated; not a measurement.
{"material": "Sn on N-terminated diamond(001)", "family": "contacts to diamond", "design": {"semiconductor": "diamond", "face": "(001)", "contact": "Sn", "termination": "N"}, "name": "Sn on N-terminated diamond(001)", "semiconductor": "diamond", "semiconductor_face": "(001)", "contact": "Sn", "contact_structure": "white tin", "contact_space_group": "I4_1/amd", "spin": "none, so any magnetic order is left out", "terminating_element": "N", "segregated_element": null, "method": "Periodic cells of alternating semiconductor and contact, each with two interfaces and its own orientation of the contact, which takes the strain. The learned potential PET-MAD chose each cell's endings and arrangement. Our DFT code then relaxed all but the semiconductor's middle in r²SCAN (PAW, 480 eV). A barrier joins r²SCAN's Fermi level to the bulk's HSE06 band edges through the electrostatic potential in that middle, with spin–orbit coupling in the valence edge. It and the interface energy are means of the cell's two interfaces. The interface energy is against the bulk semiconductor and the strained contact, whose strain energy is the learned potential's, at the chemical potentials given, which are in the middle of any range that is left free, and against the pure element for any added atoms. That with no reservoir has each cell at the potentials that favour it least, of those that the two crystals allow. A relaxation has settled once its forces are under 0.12 eV/Å and the next step promises under 0.03 eV, or once they are under 0.35 eV/Å and two steps have gained under 0.03 eV.", "check_against_measurements": {"summary": "This method failed its comparison with measurements on such contacts. Against published hole barriers of 38 contacts on bare or terminated diamond, it was 0.62 eV off (root mean square), and 0.31 eV too high on average. The difference between two contacts or terminations was 0.66 eV off, which ties with the 0.67 eV of predicting none. Compounds and interface energies are unchecked. That comparison came before terminated faces were made to keep their order, and a rerun of most of those cases was no better. The calculated gap is 5.30 eV, against a measured 5.47 (as quoted by Baumann and Nemanich, Journal of Applied Physics 83, 2072, 1998). So these values are this method's, and aren't known to be a real contact's.", "properties": {}}, "notes": ["with one cell, the barrier is that of the arrangement found, and another search could give a different one", "every interface is clean and at 0 K; the search lets the outer 3 to 4 Å of each crystal mix, which for a reactive metal can take up most or all of the contact, as that may be only 11 Å thick", "the search is short and can miss the lowest arrangement, and the barriers have no image lowering or band bending", "the k-mesh is shifted to leave out the zone's centre, so states at a band's very edge aren't sampled; a negative barrier means that the Fermi level lies in the band, and its size is rough", "VASP supplied the band edges' small steps from the k-mesh to the true extrema, and the spin–orbit shift", "each face has one terminating atom for each of its outer atoms, and the search favoured arrangements that keep that layer on it under the contact"], "electron_barrier_eV": 3.36, "hole_barrier_eV": 1.94, "hse06_band_gap_eV": 5.3, "interface_energy_J_per_m2": 3.61, "interface_energy_with_no_reservoir_J_per_m2": 3.61, "values_are": "means over the cells", "cells_without_a_result": 0, "barrier_standard_error_eV": 0.17, "barrier_standard_error_is": "from the 0.17 eV by which such a contact's cells usually scatter", "chemical_potentials_against_the_elements_eV": {"C": 0.0, "Sn": 0.0}, "cells": [{"contact_face": "(101)", "contact_strains_percent": [2.2, -5.5], "area_angstrom2": 57.1, "formula": "C180N18Sn29", "electron_barrier_eV": 3.36, "hole_barrier_eV": 1.94, "interface_energy_J_per_m2": 3.61, "k_mesh": [6, 4, 1], "largest_force_eV_per_angstrom": 0.18, "relaxation_settled": true, "thickest_mixed_layer_angstrom": 0.0, "contact_atoms": 29, "contact_atoms_over_3.6_angstrom_from_the_semiconductors": 18, "structure_from_the_learned_potential": {"lattice_angstrom": [[2.518, 5.035, 0.0], [-10.071, 2.518, 0.0], [3.739, 0.363, 34.319]], "species": ["Sn", "Sn", "Sn", "Sn", "Sn", "Sn", "Sn", "Sn", "Sn", "N", "N", "N", "N", "N", "N", "N", "N", "N", "C", "C", "C", "C", "C", "C", "C", "C", "C", "C", "C", "C", "C", "C", "C", "C", "C", "C", "C", "C", "C", "C", "C", "C", "C", "C", "C", "C", "C", "C", "C", "C", "C", "C", "C", "C", "C", "C", "C", "C", "C", "C", "C", "C", "C", "C", "C", "C", "C", "C", "C", "C", "C", "C", "C", "C", "C", "C", "C", "C", "C", "C", "C", "C", "C", "C", "C", "C", "C", "C", "C", "C", "C", "C", "C", "C", "C", "C", "C", "C", "C", "C", "C", "C", "C", "C", "C", "C", "C", "C", "C", "C", "C", "C", "C", "C", "C", "C", "C", "C", "C", "C", "C", "C", "C", "C", "C", "C", "C", "C", "C", "C", "C", "C", "C", "C", "C", "C", "C", "C", "C", "C", "C", "C", "C", "C", "C", "C", "C", "C", "C", "C", "C", "C", "C", "C", "C", "C", "C", "C", "C", "C", "C", "C", "C", "C", "C", "C", "C", "C", "C", "C", "C", "C", "C", "C", "C", "C", "C", "C", "C", "C", "C", "C", "C", "C", "C", "C", "C", "C", "C", "C", "C", "C", "C", "C", "C", "C", "C", "C", "N", "N", "N", "N", "N", "N", "N", "N", "N", "Sn", "Sn", "Sn", "Sn", "Sn", "Sn", "Sn", "Sn", "Sn", "Sn", "Sn", "Sn", "Sn", "Sn", "Sn", "Sn", "Sn", "Sn", "Sn", "Sn"], "cartesian_positions_angstrom": [[-9.217, 4.039, -13.606], [-0.831, 5.675, -13.474], [-5.0, 4.898, -13.24], [-1.188, 1.291, -11.05], [-6.75, 6.383, -10.954], [-3.229, 3.67, -10.882], [-5.148, 1.423, -10.634], [-7.434, 3.625, -10.615], [0.041, 3.804, -10.586], [-1.301, 3.789, -8.864], [-3.792, 1.277, -8.851], [-8.8, 3.769, -8.852], [-1.26, 1.261, -8.852], [-6.251, 6.291, -8.832], [1.309, 3.771, -8.844], [-3.811, 6.307, -8.804], [-3.824, 3.79, -8.82], [-6.262, 3.763, -8.798], [-1.262, 2.517, -8.047], [-1.274, 5.045, -8.041], [-8.801, 2.519, -8.027], [1.265, 5.04, -8.041], [-6.285, 5.036, -8.02], [-8.795, 5.033, -8.032], [-3.786, 5.044, -8.011], [-3.787, 2.528, -8.024], [-6.295, 2.516, -7.984], [-0.004, 5.042, -7.129], [0.002, 2.519, -7.13], [-2.516, 2.519, -7.123], [-7.551, 7.557, -7.122], [-2.518, 5.035, -7.111], [-5.036, 5.039, -7.098], [-7.556, 2.524, -7.092], [-7.548, 5.036, -7.109], [-5.032, 2.517, -7.092], [-0.001, 3.78, -6.242], [-0.004, 1.263, -6.241], [-2.524, 3.777, -6.234], [-2.512, 1.26, -6.238], [-7.548, 6.297, -6.231], [-2.52, 6.291, -6.221], [-5.038, 6.299, -6.22], [-5.029, 3.778, -6.218], [-7.556, 3.782, -6.217], [-1.262, 3.778, -5.347], [-1.257, 1.263, -5.34], [1.259, 3.781, -5.344], [-3.773, 3.775, -5.329], [-3.773, 1.256, -5.343], [-6.294, 6.299, -5.334], [-8.819, 3.782, -5.34], [-3.779, 6.296, -5.33], [-6.293, 3.782, -5.332], [1.259, 5.038, -4.452], [-1.257, 5.036, -4.452], [-1.258, 2.522, -4.452], [-8.814, 5.04, -4.451], [-3.775, 2.513, -4.448], [-8.814, 2.524, -4.448], [-6.296, 5.04, -4.446], [-6.295, 2.521, -4.446], [-3.775, 5.037, -4.446], [-7.553, 2.518, -3.561], [-7.553, 5.036, -3.561], [-5.036, 2.518, -3.561], [-5.036, 5.036, -3.561], [-2.518, 2.518, -3.561], [-2.518, 5.036, -3.561], [0.0, 0.0, -3.561], [0.0, 2.518, -3.561], [0.0, 5.036, -3.561], [-7.553, 3.777, -2.67], [-7.553, 6.294, -2.67], [-5.036, 3.777, -2.67], [-5.036, 6.294, -2.67], [-2.518, 3.777, -2.67], [-5.036, 1.259, -2.67], [0.0, 1.259, -2.67], [0.0, 3.777, -2.67], [-2.518, 1.259, -2.67], [-3.777, 6.294, -1.78], [-6.294, 3.777, -1.78], [-3.777, 1.259, -1.78], [-3.777, 3.777, -1.78], [-1.259, 1.259, -1.78], [-1.259, 3.777, -1.78], [-6.294, 6.294, -1.78], [-8.812, 3.777, -1.78], [1.259, 3.777, -1.78], [-6.294, 2.518, -0.89], [-6.294, 5.036, -0.89], [-3.777, 2.518, -0.89], [-3.777, 5.036, -0.89], [-1.259, 2.518, -0.89], [-1.259, 5.036, -0.89], [-8.812, 2.518, -0.89], [1.259, 2.518, -0.89], [1.259, 5.036, -0.89], [-2.518, 5.036, 0.0], [-5.036, 2.518, 0.0], [0.0, 5.036, 0.0], [-2.518, 2.518, 0.0], [0.0, 0.0, 0.0], [0.0, 2.518, 0.0], [-5.036, 5.036, 0.0], [-7.553, 2.518, 0.0], [-7.553, 5.036, 0.0], [-2.518, 6.294, 0.89], [-5.036, 3.777, 0.89], [-2.518, 1.259, 0.89], [-2.518, 3.777, 0.89], [0.0, 1.259, 0.89], [0.0, 3.777, 0.89], [-5.036, 6.294, 0.89], [-7.553, 3.777, 0.89], [-7.553, 6.294, 0.89], [-1.259, 3.777, 1.78], [-3.777, 1.259, 1.78], [1.259, 3.777, 1.78], [-1.259, 1.259, 1.78], [-6.294, 6.294, 1.78], [-8.812, 3.777, 1.78], [-3.777, 3.777, 1.78], [-3.777, 6.294, 1.78], [-6.294, 3.777, 1.78], [-1.259, 5.036, 2.67], [-3.777, 2.518, 2.67], [1.259, 5.036, 2.67], [-1.259, 2.518, 2.67], [-8.812, 2.518, 2.67], [1.259, 2.518, 2.67], [-3.777, 5.036, 2.67], [-6.294, 2.518, 2.67], [-6.294, 5.036, 2.67], [0.0, 2.518, 3.561], [0.0, 5.036, 3.561], [-7.553, 5.036, 3.561], [0.0, 0.0, 3.561], [-5.036, 5.036, 3.561], [-7.553, 2.518, 3.561], [-2.518, 2.518, 3.561], [-2.518, 5.036, 3.561], [-5.036, 2.518, 3.561], [-2.518, 3.776, 4.453], [-0.003, 1.259, 4.447], [-7.554, 6.295, 4.448], [-7.552, 3.775, 4.447], [-0.002, 3.778, 4.447], [-2.52, 1.261, 4.448], [-2.518, 6.294, 4.451], [-5.037, 6.293, 4.448], [-5.034, 3.776, 4.45], [-8.813, 3.775, 5.332], [-1.262, 1.259, 5.337], [1.256, 3.778, 5.335], [-6.294, 6.29, 5.338], [-6.293, 3.775, 5.337], [-1.26, 3.776, 5.338], [-3.778, 6.292, 5.34], [-3.776, 1.256, 5.339], [-3.776, 3.772, 5.34], [-8.81, 2.519, 6.22], [-1.26, 2.516, 6.226], [1.254, 2.515, 6.218], [1.258, 5.037, 6.222], [-6.291, 5.031, 6.225], [-6.295, 2.514, 6.229], [-1.266, 5.034, 6.229], [-3.778, 5.031, 6.228], [-3.779, 2.514, 6.232], [-7.556, 5.035, 7.104], [-7.554, 2.517, 7.114], [0.002, 0.004, 7.106], [-0.002, 2.516, 7.112], [-5.034, 5.031, 7.12], [-0.002, 5.036, 7.114], [-5.039, 2.515, 7.128], [-2.52, 2.512, 7.123], [-2.525, 5.032, 7.13], [-7.552, 6.299, 7.975], [-7.553, 3.78, 7.99], [-5.037, 6.292, 7.99], [0.002, 1.262, 7.993], [0.0, 3.776, 7.986], [-5.043, 3.775, 8.014], [-2.524, 3.773, 8.007], [-2.52, 1.251, 8.007], [-5.038, 1.256, 8.019], [-6.298, 6.3, 8.89], [1.268, 3.774, 8.885], [-8.809, 3.781, 8.905], [-3.788, 6.298, 8.926], [-6.304, 3.778, 8.925], [-1.258, 3.77, 8.91], [-1.249, 1.253, 8.912], [-3.789, 3.771, 8.934], [-3.779, 1.25, 8.94], [-8.828, 2.516, 9.698], [-8.801, 5.045, 9.702], [-6.283, 5.057, 9.717], [1.298, 5.019, 9.7], [-3.81, 5.037, 9.738], [-1.22, 2.518, 9.714], [-6.308, 2.519, 9.74], [-3.806, 2.513, 9.743], [-1.275, 5.01, 9.753], [-2.465, 2.531, 11.465], [0.089, 4.749, 11.511], [-7.565, 5.303, 11.516], [-7.682, 2.469, 11.522], [-3.511, 5.15, 11.902], [-5.516, 4.462, 14.2], [-9.802, 3.669, 14.105], [-1.46, 5.421, 14.297], [-6.375, 1.77, 15.313], [-7.993, 5.918, 15.115], [-2.095, 2.604, 15.174], [-8.56, 2.952, 16.932], [-0.054, 4.555, 17.023], [-4.263, 3.742, 17.036], [-2.53, 6.011, 18.069], [-6.811, 5.206, 17.969], [-0.958, 1.847, 18.039], [-7.285, 2.144, 19.746], [1.105, 3.786, 19.799], [-2.983, 2.955, 19.954]]}, "structure_relaxed_in_r2scan": {"lattice_angstrom": [[2.518, 5.035, 0.0], [-10.071, 2.518, 0.0], [3.39, 0.115, 34.242]], "species": ["Sn", "Sn", "Sn", "Sn", "Sn", "Sn", "Sn", "Sn", "Sn", "N", "N", "N", "N", "N", "N", "N", "N", "N", "C", "C", "C", "C", "C", "C", "C", "C", "C", "C", "C", "C", "C", "C", "C", "C", "C", "C", "C", "C", "C", "C", "C", "C", "C", "C", "C", "C", "C", "C", "C", "C", "C", "C", "C", "C", "C", "C", "C", "C", "C", "C", "C", "C", "C", "C", "C", "C", "C", "C", "C", "C", "C", "C", "C", "C", "C", "C", "C", "C", "C", "C", "C", "C", "C", "C", "C", "C", "C", "C", "C", "C", "C", "C", "C", "C", "C", "C", "C", "C", "C", "C", "C", "C", "C", "C", "C", "C", "C", "C", "C", "C", "C", "C", "C", "C", "C", "C", "C", "C", "C", "C", "C", "C", "C", "C", "C", "C", "C", "C", "C", "C", "C", "C", "C", "C", "C", "C", "C", "C", "C", "C", "C", "C", "C", "C", "C", "C", "C", "C", "C", "C", "C", "C", "C", "C", "C", "C", "C", "C", "C", "C", "C", "C", "C", "C", "C", "C", "C", "C", "C", "C", "C", "C", "C", "C", "C", "C", "C", "C", "C", "C", "C", "C", "C", "C", "C", "C", "C", "C", "C", "C", "C", "C", "C", "C", "C", "C", "C", "C", "N", "N", "N", "N", "N", "N", "N", "N", "N", "Sn", "Sn", "Sn", "Sn", "Sn", "Sn", "Sn", "Sn", "Sn", "Sn", "Sn", "Sn", "Sn", "Sn", "Sn", "Sn", "Sn", "Sn", "Sn", "Sn"], "cartesian_positions_angstrom": [[-9.053, 4.341, -13.524], [-0.702, 5.998, -13.241], [-4.928, 5.202, -13.13], [-0.952, 1.202, -11.099], [-6.778, 6.372, -10.992], [-3.127, 3.642, -10.91], [-5.173, 1.439, -10.688], [-7.439, 3.615, -10.623], [-0.016, 3.846, -10.621], [-1.297, 3.782, -8.839], [-3.773, 1.262, -8.868], [-8.82, 3.773, -8.859], [-1.272, 1.257, -8.857], [-6.261, 6.288, -8.845], [1.294, 3.772, -8.84], [-3.814, 6.302, -8.818], [-3.816, 3.779, -8.83], [-6.246, 3.767, -8.815], [-1.264, 2.513, -8.046], [-1.27, 5.041, -8.04], [-8.807, 2.518, -8.045], [1.265, 5.037, -8.044], [-6.284, 5.032, -8.039], [-8.805, 5.034, -8.041], [-3.785, 5.038, -8.033], [-3.782, 2.516, -8.041], [-6.292, 2.515, -8.009], [-0.002, 5.042, -7.125], [0.002, 2.513, -7.124], [-2.519, 2.515, -7.121], [-7.548, 7.555, -7.122], [-2.519, 5.037, -7.118], [-5.035, 5.038, -7.11], [-7.554, 2.518, -7.108], [-7.55, 5.036, -7.119], [-5.033, 2.516, -7.106], [-0.002, 3.779, -6.241], [0.001, 1.261, -6.237], [-2.518, 3.778, -6.237], [-2.518, 1.259, -6.236], [-7.551, 6.294, -6.238], [-2.518, 6.293, -6.228], [-5.038, 6.295, -6.227], [-5.034, 3.777, -6.228], [-7.554, 3.777, -6.231], [-1.259, 3.774, -5.34], [-1.258, 1.26, -5.341], [1.26, 3.778, -5.342], [-3.775, 3.778, -5.337], [-3.776, 1.258, -5.337], [-6.295, 6.295, -5.335], [-8.812, 3.776, -5.338], [-3.777, 6.292, -5.334], [-6.294, 3.777, -5.335], [1.258, 5.037, -4.453], [-1.259, 5.035, -4.452], [-1.258, 2.517, -4.451], [-8.814, 5.036, -4.452], [-3.776, 2.519, -4.45], [-8.813, 2.518, -4.448], [-6.296, 5.035, -4.448], [-6.296, 2.517, -4.449], [-3.775, 5.035, -4.447], [-7.553, 2.518, -3.561], [-7.553, 5.036, -3.561], [-5.036, 2.518, -3.561], [-5.036, 5.036, -3.561], [-2.518, 2.518, -3.561], [-2.518, 5.036, -3.561], [0.0, 0.0, -3.561], [0.0, 2.518, -3.561], [0.0, 5.036, -3.561], [-7.553, 3.777, -2.67], [-7.553, 6.294, -2.67], [-5.036, 3.777, -2.67], [-5.036, 6.294, -2.67], [-2.518, 3.777, -2.67], [-5.036, 1.259, -2.67], [0.0, 1.259, -2.67], [0.0, 3.777, -2.67], [-2.518, 1.259, -2.67], [-3.777, 6.294, -1.78], [-6.294, 3.777, -1.78], [-3.777, 1.259, -1.78], [-3.777, 3.777, -1.78], [-1.259, 1.259, -1.78], [-1.259, 3.777, -1.78], [-6.294, 6.294, -1.78], [-8.812, 3.777, -1.78], [1.259, 3.777, -1.78], [-6.294, 2.518, -0.89], [-6.294, 5.036, -0.89], [-3.777, 2.518, -0.89], [-3.777, 5.036, -0.89], [-1.259, 2.518, -0.89], [-1.259, 5.036, -0.89], [-8.812, 2.518, -0.89], [1.259, 2.518, -0.89], [1.259, 5.036, -0.89], [-2.518, 5.036, 0.0], [-5.036, 2.518, 0.0], [0.0, 5.036, 0.0], [-2.518, 2.518, 0.0], [0.0, 0.0, 0.0], [0.0, 2.518, 0.0], [-5.036, 5.036, 0.0], [-7.553, 2.518, 0.0], [-7.553, 5.036, 0.0], [-2.518, 6.294, 0.89], [-5.036, 3.777, 0.89], [-2.518, 1.259, 0.89], [-2.518, 3.777, 0.89], [0.0, 1.259, 0.89], [0.0, 3.777, 0.89], [-5.036, 6.294, 0.89], [-7.553, 3.777, 0.89], [-7.553, 6.294, 0.89], [-1.259, 3.777, 1.78], [-3.777, 1.259, 1.78], [1.259, 3.777, 1.78], [-1.259, 1.259, 1.78], [-6.294, 6.294, 1.78], [-8.812, 3.777, 1.78], [-3.777, 3.777, 1.78], [-3.777, 6.294, 1.78], [-6.294, 3.777, 1.78], [-1.259, 5.036, 2.67], [-3.777, 2.518, 2.67], [1.259, 5.036, 2.67], [-1.259, 2.518, 2.67], [-8.812, 2.518, 2.67], [1.259, 2.518, 2.67], [-3.777, 5.036, 2.67], [-6.294, 2.518, 2.67], [-6.294, 5.036, 2.67], [0.0, 2.518, 3.561], [0.0, 5.036, 3.561], [-7.553, 5.036, 3.561], [0.0, 0.0, 3.561], [-5.036, 5.036, 3.561], [-7.553, 2.518, 3.561], [-2.518, 2.518, 3.561], [-2.518, 5.036, 3.561], [-5.036, 2.518, 3.561], [-2.516, 3.776, 4.452], [0.001, 1.258, 4.45], [-7.551, 6.294, 4.45], [-7.549, 3.778, 4.452], [0.0, 3.777, 4.452], [-2.516, 1.26, 4.45], [-2.514, 6.294, 4.453], [-5.033, 6.294, 4.45], [-5.033, 3.776, 4.451], [-8.809, 3.778, 5.341], [-1.258, 1.258, 5.341], [1.262, 3.778, 5.341], [-6.291, 6.296, 5.341], [-6.288, 3.776, 5.345], [-1.259, 3.774, 5.345], [-3.774, 6.294, 5.342], [-3.773, 1.262, 5.344], [-3.775, 3.777, 5.343], [-8.808, 2.519, 6.228], [-1.257, 2.513, 6.231], [1.264, 2.518, 6.229], [1.261, 5.037, 6.229], [-6.289, 5.037, 6.228], [-6.286, 2.517, 6.232], [-1.256, 5.036, 6.23], [-3.771, 5.036, 6.232], [-3.77, 2.519, 6.235], [-7.546, 5.036, 7.122], [-7.544, 2.522, 7.125], [0.005, 0.002, 7.119], [0.002, 2.517, 7.122], [-5.029, 5.036, 7.128], [0.002, 5.036, 7.124], [-5.028, 2.517, 7.133], [-2.514, 2.517, 7.129], [-2.514, 5.033, 7.129], [-7.542, 6.297, 7.998], [-7.546, 3.782, 8.013], [-5.029, 6.297, 8.011], [0.007, 1.257, 8.008], [0.002, 3.776, 7.997], [-5.029, 3.779, 8.02], [-2.511, 3.775, 8.01], [-2.512, 1.257, 8.011], [-5.026, 1.254, 8.018], [-6.286, 6.296, 8.925], [1.263, 3.775, 8.901], [-8.811, 3.779, 8.932], [-3.764, 6.298, 8.94], [-6.284, 3.784, 8.94], [-1.252, 3.775, 8.919], [-1.248, 1.254, 8.928], [-3.77, 3.776, 8.94], [-3.772, 1.252, 8.94], [-8.832, 2.513, 9.735], [-8.828, 5.046, 9.717], [-6.257, 5.053, 9.744], [1.277, 5.022, 9.715], [-3.77, 5.037, 9.742], [-1.228, 2.522, 9.722], [-6.253, 2.529, 9.743], [-3.797, 2.51, 9.74], [-1.278, 5.017, 9.744], [-2.482, 2.532, 11.481], [0.065, 4.743, 11.55], [-7.605, 5.325, 11.523], [-7.548, 2.496, 11.481], [-3.774, 5.025, 12.043], [-5.745, 4.609, 14.346], [-10.025, 3.81, 14.219], [-1.712, 5.644, 14.217], [-6.487, 1.882, 15.522], [-8.192, 6.003, 15.367], [-2.23, 2.808, 15.328], [-8.801, 3.057, 16.96], [-0.337, 4.724, 17.161], [-4.461, 3.868, 17.087], [-2.77, 6.109, 18.199], [-7.036, 5.271, 18.055], [-1.145, 1.936, 18.091], [-7.589, 2.243, 19.733], [0.772, 3.828, 19.78], [-3.227, 3.014, 19.905]]}}], "run_times": ["structure search with the learned potential PET-MAD (227 atoms): 2,307 s on 16 vCPUs (AMD EPYC).", "r²SCAN relaxation in our DFT code (227 atoms): 365 s on 16 vCPUs (AMD EPYC).", "r²SCAN single point in our DFT code (227 atoms): 907 s on 16 vCPUs (AMD EPYC)."]}